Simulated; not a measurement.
{"formula": "Ru2VGe", "space_group": "P4/mmm", "property": "altermagnetism and spin splitting", "method": {"name": "r²SCAN", "program": "dft", "known_error": "Its classing of a given order agreed with a second analysis for all 137 antiferromagnets in our tests, so it is as sure as the calculated order and structure."}, "notes": ["The remaining notes are on the crystal's structure and ground state.", "r²SCAN can give a metal moments that are too large, or that the real one lacks, and can choose the wrong order."], "structure": {"cell": {"a": 4.217, "c": 3.021}, "sites": [["Ru", "2e", 0, 0.5, 0.5], ["V", "1a", 0, 0, 0], ["Ge", "1c", 0.5, 0.5, 0]], "relaxed_in": "r²SCAN", "starting_structure": "a calculated one from the Open Quantum Materials Database"}, "values": {"is_altermagnet": false, "largest_spin_moment_within_a_sphere_μB": 1.02}, "ground_state": {"method": "r²SCAN", "program": "dft", "energy_above_hull_meV_per_atom": 77, "magnetic_order": "antiferromagnetic"}, "notes_on_the_results": {"notes": ["In the calculated order, spins are parallel out to 3.02 Å, and opposed in all of the V–V pairs at 4.22 Å and in all at 5.19 Å. The real crystal's pattern can be another.", "It isn't an altermagnet, since a translation takes one spin's atoms to the other's, which makes the two spins' bands the same at every k-point. None of the orders that were searched is one.", "The remaining notes are on the crystal's structure and ground state.", "The crystal lies 77 meV per atom above another structure of this formula, one from the Materials Project in space group Fm-3m."]}}